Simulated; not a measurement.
{"formula": "VOF", "space_group": "Pnma", "property": "magnetic ground state among collinear orders", "method": {"name": "r²SCAN+U (U = 1 eV on V)", "program": "dft", "known_error": "On oxides and halides with a U in our tests, it told rightly whether a magnet has a net moment or is an antiferromagnet in 158 of 184, missed measured ordered moments by 0.3 μB on average, and gave an order to 10 of 11 that really have none. Its competing phases and elements may have used any of our builds. Put on one zero, their energies agreed within 0.13 meV per atom in nine of ten, but about one magnetic run in fifty ended in another state."}, "notes": ["The moments are spins alone, and a site's is that within a sphere whose radius is about 0.4 of its atom's shortest bond.", "In our tests on oxides, the gap in r²SCAN with a U missed measured ones by 0.5 eV on average, and was about as often too wide as too narrow."], "caution": "Some of these results are doubtful; see the notes after them.", "structure": {"cell": {"a": 9.849, "b": 3.252, "c": 3.712}, "sites": [["V", "4c", 0.101, 0.25, 0.2357], ["O", "4c", 0.0212, 0.25, 0.7433], ["F", "4c", 0.2775, 0.25, 0.5616]], "relaxed_in": "r²SCAN+U (U = 1 eV on V)", "starting_structure": "a calculated one from the Materials Project"}, "values": {"magnetic_order": "ferromagnetic", "kind_of_order_is_decided_in_this_method": false, "net_moment_μB_per_formula_unit": 2.0, "magnetisation_T": 0.78, "site_moments_μB": {"V": 1.59}, "list_of_orders": [{"order": "parallel spins", "energy_meV_per_magnetic_atom": 0}, {"order": "spins opposed in none of the V–V pairs at 3.11 Å, none at 3.23 Å, none at 3.25 Å, none at 3.71 Å and all at 3.83 Å", "energy_meV_per_magnetic_atom": 0.1}, {"order": "spins opposed in 1/4 of the V–V pairs at 3.11 Å, 1/4 at 3.23 Å, half at 3.25 Å, half at 3.71 Å and 1/4 at 3.83 Å", "energy_meV_per_magnetic_atom": 4.8}, {"order": "spins opposed in none of the V–V pairs at 3.11 Å, all at 3.23 Å, none at 3.25 Å, all at 3.71 Å and half at 3.83 Å", "energy_meV_per_magnetic_atom": 6.5}, {"order": "spins opposed in all of the V–V pairs at 3.11 Å, none at 3.23 Å, none at 3.25 Å, all at 3.71 Å and half at 3.83 Å", "energy_meV_per_magnetic_atom": 7.2}]}, "ground_state": {"method": "r²SCAN+U", "program": "dft", "energy_above_hull_meV_per_atom": 35}, "notes_on_the_results": {"notes": ["By their coarse meshes of k-points, the list's energies can be several meV off.", "The crystal lies 35 meV per atom above another structure of this formula, one from our own calculations in space group Pmn2_1.", "The magnetic order is undecided, since the lowest states are too close to rank with confidence. One of them has opposed spins and no net moment, and the values are for another.", "This is the lowest state found from 16 collinear starts. The list's distances and energies, per V, are from rougher runs with fewer k-points, on the structure relaxed from parallel spins. With the full k-points, and relaxed only where that promised a gain, the best other state lies 0.1 meV per V higher. The gap depends on the order: in r²SCAN+U and on the same k-points, another state, with opposed spins and no net moment, has a gap that is 0.08 eV wider. The list leaves out further states, from +6.9 up.", "The electrons with a U may settle in several states, and this is the lowest that a search found in this cell."]}}